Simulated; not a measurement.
{"layers_of": "OH", "formula": "HO", "series": "Only the coverage changes.", "face": "CoAl(110)", "about": "Part of a network of reactions for the thermal atomic layer deposition of CoAl on itself. The slab was cut from the crystal at rev-vdW-DF2's lattice (a = 2.839 Å), and is 6.2 Å thick, with its lowest 50% of atoms held and Al and Co outermost. It's the face that NiAl and RhAl have lowest in rev-vdW-DF2, and its surface energy is 5% above that of CoAl's own lowest, (210), at the middle of the film's range of chemical potentials. In rev-vdW-DF2's tests of this slab with Cl, CO and an adatom, a finer k-mesh than the energies' moved an energy of adsorption by up to 0.02 eV (0.8%), a wider cell (where the site was the same) by 0.006 eV (0.3%), and more held layers by 0.04 eV (1.9%), where the percentages are of those energies' mean size. The clean slab has no moment in rev-vdW-DF2, but r²SCAN+rVV10 has a magnetic state that is 41 meV an atom lower, which isn't used.", "method": "Plane-wave PAW DFT in our DFT code. rev-vdW-DF2 made the structures and vibrations, from starts that learned potentials proposed, and r²SCAN+rVV10, optB88-vdW and RPBE are single points on those structures. optB88-vdW is close kin to rev-vdW-DF2, so their agreement shows little. RPBE has no dispersion, so it binds large fragments too weakly, to the slab and to each other. A star marks what is adsorbed. Energies are electronic, with no zero-point energy unless they say so. PET-MAD ran with D3 dispersion. The slab is Al32Co32, with its lowest 32 atoms held, in a cell of 0.91 nm² by 22.5 Å, with a dipole correction. Its k-mesh is 2×2 shifted for structures and 3×3 shifted for energies, which are extrapolated from a Gaussian smearing of 0.2 eV. Each energy had a search for lower electronic states. rev-vdW-DF2's also tested for a magnet, and the other methods have spin only where it found one. Each layer is the lowest that was found with every copy whole and touching the slab, and with no atom of the slab over about 1.8 Å from its site. It has to repeat with the cell, so an order that doesn't fit is missed. Copies may not come within bonding distance, of about 1.25 single bonds, except by metal, Si or B atoms, or as bare P. Nothing here tests a layer against breaking up, or against a compound of the film.", "known_errors": ["Against 9 binding energies of H, O and small molecules on Ru, Rh and Ir, derived from measurements, the mean absolute error was 0.33 eV (29% of the mean size) in rev-vdW-DF2, 0.49 (43%) in r²SCAN+rVV10, 0.33 (29%) in optB88-vdW and 0.29 (25%) in RPBE. In rev-vdW-DF2, all of them were too strong. RPBE's error is mostly that of NH₃ and two alkanes, which it binds too weakly or not at all. In rev-vdW-DF2, 7 differences between them of over 0.2 eV (0.61 on average) were 25% off, and 100% had the right sign. So rev-vdW-DF2 missed our pass mark (0.2 eV and 25%, with differences under 50% off and 85% right in sign). Trends between faces are barely tested. No measured case had a halogen, a precursor or a large ligand, or was on Mo or a compound.", "Against the 7 densest layers seen in vacuum on Ru and Rh, the mean absolute error was 0.10 of a layer (17% of the mean size) in rev-vdW-DF2, 0.14 (23%) in r²SCAN+rVV10, 0.10 (17%) in optB88-vdW and 0.08 (14%) in RPBE. Ours end where one more molecule binds by under 30 kT, partly at assumed temperatures, and Cl's and Br's were 56% and 31% too dense in rev-vdW-DF2, though slow sticking may limit the measured ones. Against 2 measured falls of binding with coverage on Ru, the mean absolute error was 0.18 eV (41% of the mean size) in rev-vdW-DF2, 0.15 (34%) in r²SCAN+rVV10, 0.18 (40%) in optB88-vdW and 0.07 (16%) in RPBE. So rev-vdW-DF2 met our pass mark (20% in the layers, and 0.2 eV and 50% in the falls). No measured case was of a large ligand, or on Mo or a compound.", "For 42 random fragments and faces, a search twice as long from another seed differed by 0.010 eV a copy on average over 216 counts (4% of their mean change with coverage), and 0.24 at worst, where no atom of the slab had moved by over 0.8 Å. Where one had, it was 0.037 eV a copy on average over 69 counts (11% of their mean change with coverage), and 0.23 at worst.", "In 54 random cases with no spin in the narrower cells, VASP's r²SCAN+rVV10 gave the changes in a copy's mean energy with coverage within 0.011 eV of this program's on average (2.4% of their mean size), and 0.05 eV at worst."], "search": "At each count the learned potential PET-MAD began 64 to 96 relaxations, of ordered and random arrangements and of changes to the lowest. Another learned potential also ranked the lowest, with short anneals. DFT relaxed up to 4 of each count, and a lower one may exist.", "reaction": "H2O(g) → OH* + 0.5 H2(g)", "how_to_read": "A further copy's energy is the mean for those added since the row before. Structures have z from the clean slab's highest atom. Distances between copies leave out H. Only the last listed copy vibrates, with everything else still, and it needn't be a typical one.", "clean_face_in_rev-vdW-DF2": {"sides_Å": [[9.83, 0.0], [-3.28, 9.27]], "repeats_of_its_smallest_cell": 8, "work_function_eV": 5.0, "highest_atoms_Å": "Al 4.92 6.95 -2.12; Al 0.00 6.95 -2.12; Al 3.28 4.64 -2.12; Al 6.56 2.32 -2.12; Al -1.64 4.64 -2.12; Al 1.64 2.32 -2.12; Al 1.64 9.27 -2.12; Al -3.28 9.27 -2.12; Co 5.74 4.64 -2.14; Co 0.82 4.64 -2.14; Co 4.10 2.32 -2.14; Co 4.10 9.27 -2.14; Co -0.82 2.32 -2.14; Co -0.82 9.27 -2.14; Co 2.46 6.95 -2.14; Co -2.46 6.95 -2.14; Al 6.56 5.80 0.00; Al 1.64 5.79 0.00; Al 4.92 3.48 0.00; Al 8.19 1.16 0.00; Al 0.00 3.48 0.00; Al 3.28 1.16 0.00; Al 3.28 8.11 0.00; Al -1.64 8.11 0.00; Co 4.10 5.80 -0.20; Co -0.82 5.80 -0.20; Co 2.46 3.48 -0.20; Co 5.74 1.16 -0.20; Co 7.37 3.48 -0.20; Co 0.82 1.16 -0.20; Co 0.82 8.11 -0.20; Co 5.73 8.11 -0.20"}, "layers": [{"copies": 1, "per_nm²": 1.1, "each_further_copy_eV": {"rev-vdW-DF2": -0.86, "r²SCAN+rVV10": -1.08, "optB88-vdW": -0.92, "RPBE": -0.3, "range": "0.78 eV, 99% of their mean size (0.22 eV without RPBE)", "signs": "agree"}, "in_rev-vdW-DF2": {"copies_by_their_bonds": {"O to 1 Al and 2 Co": 1}, "bonds_to_the_slab_Å": {"O–Al": "1.84", "O–Co": "2.06"}, "mean_bader_charge_e": -0.75, "work_function_eV": 4.49, "largest_move_of_a_slab_atom_Å": 0.19, "the_last_copy's_wavenumbers_cm-1": "227 311 452 505 606 3675", "structure_Å": "O 0.62 6.51 1.16; H 0.54 6.57 2.13"}}, {"copies": 4, "per_nm²": 4.4, "each_further_copy_eV": {"rev-vdW-DF2": -1.01, "r²SCAN+rVV10": -1.15, "optB88-vdW": -1.1, "RPBE": -0.47, "range": "0.68 eV, 73% of their mean size (0.14 eV without RPBE)", "signs": "agree"}, "mean_of_all_copies_eV": {"rev-vdW-DF2": -0.97, "r²SCAN+rVV10": -1.14, "optB88-vdW": -1.05, "RPBE": -0.43}, "in_rev-vdW-DF2": {"copies_by_their_bonds": {"O to 2 Al and 1 Co": 4}, "bonds_to_the_slab_Å": {"O–Al": "1.97 to 1.98", "O–Co": "2.04"}, "to_the_nearest_other_copy_Å": "2.84", "mean_bader_charge_e": -0.86, "work_function_eV": 3.26, "largest_move_of_a_slab_atom_Å": 0.17, "the_last_copy's_wavenumbers_cm-1": "255 295 377 464 711 3569", "structure_Å": "O 3.48 2.75 1.23; H 3.18 2.97 2.13; O 1.85 0.43 1.23; H 1.54 0.65 2.13; O 6.76 7.39 1.23; H 6.46 7.60 2.13; O 5.12 5.07 1.23; H 4.82 5.29 2.13"}}, {"copies": 6, "per_nm²": 6.6, "each_further_copy_eV": {"rev-vdW-DF2": -0.69, "r²SCAN+rVV10": -0.78, "optB88-vdW": -0.76, "RPBE": -0.19, "range": "0.59 eV, 98% of their mean size (0.09 eV without RPBE)", "signs": "agree"}, "mean_of_all_copies_eV": {"rev-vdW-DF2": -0.88, "r²SCAN+rVV10": -1.02, "optB88-vdW": -0.96, "RPBE": -0.35}, "in_rev-vdW-DF2": {"copies_by_their_bonds": {"O to 2 Al and 1 Co": 6}, "bonds_to_the_slab_Å": {"O–Al": "1.96 to 2.00", "O–Co": "2.06 to 2.09"}, "to_the_nearest_other_copy_Å": "2.82 to 2.88", "mean_bader_charge_e": -0.87, "work_function_eV": 2.69, "largest_move_of_a_slab_atom_Å": 0.2, "the_last_copy's_wavenumbers_cm-1": "239 300 358 431 697 3558", "structure_Å": "O 6.78 0.45 1.27; H 6.39 0.81 2.09; O 1.79 0.46 1.26; H 1.39 0.75 2.11; O 6.75 7.38 1.24; H 6.40 7.64 2.11; O 3.44 2.79 1.26; H 3.04 3.07 2.11; O 1.84 7.37 1.27; H 1.37 7.62 2.09; O 5.12 5.08 1.24; H 4.77 5.33 2.11"}}, {"copies": 8, "per_nm²": 8.8, "each_further_copy_eV": {"rev-vdW-DF2": -0.87, "r²SCAN+rVV10": -1.0, "optB88-vdW": -0.96, "RPBE": -0.35, "range": "0.65 eV, 82% of their mean size (0.13 eV without RPBE)", "signs": "agree"}, "mean_of_all_copies_eV": {"rev-vdW-DF2": -0.87, "r²SCAN+rVV10": -1.01, "optB88-vdW": -0.96, "RPBE": -0.35}, "in_rev-vdW-DF2": {"copies_by_their_bonds": {"O to 2 Al and 1 Co": 8}, "bonds_to_the_slab_Å": {"O–Al": "1.98", "O–Co": "2.10"}, "to_the_nearest_other_copy_Å": "2.84", "mean_bader_charge_e": -0.88, "work_function_eV": 2.35, "largest_move_of_a_slab_atom_Å": 0.22, "the_last_copy's_wavenumbers_cm-1": "226 279 318 402 689 3536", "structure_Å": "O 5.07 5.11 1.28; H 4.60 5.44 2.07; O 6.71 7.43 1.28; H 6.24 7.76 2.07; O 1.79 0.47 1.28; H 1.32 0.81 2.07; O 3.43 2.79 1.28; H 2.96 3.12 2.07; O 3.43 9.74 1.28; H 2.96 10.08 2.07; O 8.34 2.79 1.28; H 7.87 3.13 2.07; O 1.79 7.43 1.28; H 1.32 7.76 2.07; O 0.15 5.11 1.28; H -0.32 5.45 2.07"}}, {"copies": 10, "per_nm²": 11.0, "mean_of_all_copies_eV": {"rev-vdW-DF2": -0.84, "r²SCAN+rVV10": -0.95, "optB88-vdW": -0.95, "RPBE": -0.33}, "in_rev-vdW-DF2": {"copies_by_their_bonds": {"O to 2 Al and 1 Co": 7, "O to 1 Al": 2, "O to 1 Al and 1 Co": 1}, "bonds_to_the_slab_Å": {"O–Al": "1.85 to 2.03", "O–Co": "2.03 to 2.10"}, "to_the_nearest_other_copy_Å": "2.55 to 2.88", "mean_bader_charge_e": -0.84, "work_function_eV": 2.65, "largest_move_of_a_slab_atom_Å": 1.03, "the_last_copy_is_bonded": "O to 1 Al and 1 Co", "the_last_copy's_wavenumbers_cm-1": "238 341 353 627 739 3629", "structure_Å": "O -0.14 8.71 1.26; H 0.08 7.96 1.88; O 4.86 8.73 1.33; H 5.19 8.33 2.15; O 6.31 4.14 1.24; H 6.71 3.66 2.01; O 1.46 4.02 1.20; H 1.82 3.47 1.96; O 3.09 6.45 1.27; H 3.44 6.13 2.12; O -0.08 1.78 1.28; H 0.56 1.68 2.04; O 2.25 1.87 2.56; H 2.63 1.67 3.42; O 7.16 1.86 2.57; H 7.53 1.62 3.43; O 4.84 1.77 1.31; H 5.49 1.68 2.06; O 0.17 6.18 1.58; H -0.01 5.45 2.20"}}, {"copies": 12, "per_nm²": 13.2, "mean_of_all_copies_eV": {"rev-vdW-DF2": -0.87, "r²SCAN+rVV10": -0.95, "optB88-vdW": -1.0, "RPBE": -0.37}, "in_rev-vdW-DF2": {"copies_by_their_bonds": {"O to 2 Al and 1 Co": 8, "O to 1 Al": 4}, "bonds_to_the_slab_Å": {"O–Al": "1.86 to 1.98", "O–Co": "2.07"}, "to_the_nearest_other_copy_Å": "2.64", "mean_bader_charge_e": -0.85, "work_function_eV": 2.65, "moment_of_the_cell_μB": 3.39, "largest_move_of_a_slab_atom_Å": 0.96, "the_last_copy_is_bonded": "O to 2 Al and 1 Co", "the_last_copy's_wavenumbers_cm-1": "284 389 459 845 983 3125", "structure_Å": "O -0.06 8.71 1.29; H 0.28 8.14 2.04; O 5.58 6.48 2.52; H 5.96 6.21 3.37; O 6.50 4.07 1.28; H 6.84 3.50 2.03; O 1.58 4.07 1.28; H 1.92 3.50 2.04; O 4.86 8.71 1.28; H 5.20 8.14 2.03; O 3.25 6.42 1.28; H 3.90 6.29 2.03; O -0.03 1.78 1.28; H 0.62 1.66 2.03; O 2.30 1.85 2.52; H 2.67 1.58 3.37; O 7.22 1.85 2.52; H 7.61 1.59 3.37; O 4.88 1.78 1.28; H 5.53 1.66 2.04; O 0.67 6.48 2.52; H 1.04 6.22 3.37; O -1.67 6.42 1.28; H -1.02 6.29 2.03"}}, {"copies": 14, "per_nm²": 15.4, "mean_of_all_copies_eV": {"rev-vdW-DF2": -0.79, "r²SCAN+rVV10": -0.87, "optB88-vdW": -0.91, "RPBE": -0.26}, "in_rev-vdW-DF2": {"copies_by_their_bonds": {"O to 2 Al and 1 Co": 8, "O to 1 Al": 5, "O to 1 Al and 2 Co": 1}, "bonds_to_the_slab_Å": {"O–Al": "1.80 to 1.99", "O–Co": "1.95 to 2.12"}, "to_the_nearest_other_copy_Å": "2.55 to 2.70", "mean_bader_charge_e": -0.83, "work_function_eV": 3.0, "moment_of_the_cell_μB": 3.26, "largest_move_of_a_slab_atom_Å": 1.07, "the_last_copy_is_bonded": "O to 2 Al and 1 Co", "the_last_copy's_wavenumbers_cm-1": "318 428 499 854 964 3194", "structure_Å": "O -0.24 8.74 1.37; H 0.12 8.10 2.06; O 5.90 6.69 2.54; H 5.30 6.11 3.04; O 6.60 4.10 1.37; H 6.98 3.65 2.17; O 1.49 4.04 1.23; H 1.75 3.54 2.04; O 4.95 8.67 1.25; H 5.31 8.02 1.98; O 2.38 8.72 0.88; H 2.27 8.72 1.85; O 3.18 6.26 1.18; H 3.57 5.63 1.90; O 4.20 4.37 2.58; H 3.61 3.78 3.08; O -0.06 1.79 1.26; H 0.59 1.70 2.02; O 2.21 1.88 2.61; H 2.38 1.40 3.44; O 7.21 1.69 2.56; H 7.57 1.33 3.39; O 4.84 1.85 1.53; H 5.59 1.67 2.18; O 0.70 6.53 2.44; H 1.07 6.24 3.29; O -1.61 6.41 1.21; H -1.01 6.31 2.00"}}, {"copies": 16, "per_nm²": 17.6, "mean_of_all_copies_eV": {"rev-vdW-DF2": -0.71, "r²SCAN+rVV10": -0.8, "optB88-vdW": -0.83, "RPBE": -0.18}, "in_rev-vdW-DF2": {"copies_by_their_bonds": {"O to 2 Al and 1 Co": 8, "O to 1 Al": 6, "O to 1 Al and 2 Co": 2}, "bonds_to_the_slab_Å": {"O–Al": "1.80 to 1.98", "O–Co": "1.93 to 2.22"}, "to_the_nearest_other_copy_Å": "2.48 to 2.71", "mean_bader_charge_e": -0.83, "work_function_eV": 2.9, "moment_of_the_cell_μB": 7.84, "largest_move_of_a_slab_atom_Å": 1.25, "the_last_copy_is_bonded": "O to 2 Al and 1 Co", "the_last_copy's_wavenumbers_cm-1": "281 468 496 998 1164 2583", "structure_Å": "O 4.90 8.76 1.36; H 5.51 8.67 2.14; O 1.52 4.04 1.31; H 1.92 3.28 1.94; O 2.36 9.03 2.64; H 2.46 8.51 3.45; O 0.49 6.18 2.78; H 0.69 5.61 3.54; O 6.44 4.04 1.31; H 6.84 3.27 1.94; O -2.56 9.02 2.64; H -2.46 8.51 3.45; O 2.59 2.06 2.36; H 2.05 1.46 2.90; O -0.02 8.76 1.36; H 0.59 8.66 2.14; O -0.07 1.70 1.08; H 0.24 1.35 1.96; O 5.41 6.18 2.78; H 5.60 5.61 3.54; O 3.14 6.54 1.67; H 3.92 6.31 2.30; O 7.51 2.06 2.35; H 6.97 1.45 2.90; O -0.91 4.20 0.85; H -1.03 4.09 1.82; O 4.00 4.20 0.85; H 3.88 4.09 1.82; O 4.84 1.70 1.08; H 5.16 1.35 1.95; O -1.78 6.54 1.67; H -1.00 6.31 2.30"}}], "denser_layers": "With 17 copies PET-MAD's relaxations left no such layer: two copies came within bonding distance (30 starts); one of the slab's atoms left its site (2 starts). DFT didn't try that count. So the last row is where the search ended, and a real layer may saturate before or after it.", "unevenness": "In rev-vdW-DF2 these counts lie above patches of a thinner and a denser layer: 6 (0.28 eV a cell), 8 (0.19 eV a cell), 10 (0.43 eV a cell). Either the copies gather into islands, or the denser layer rebuilds the face, or the cell or the search missed a lower arrangement.", "lower_structures": ["In rev-vdW-DF2, with 14 in the cell, a start in which two copies came within bonding distance ended 0.29 eV a cell lower, so that layer is at best metastable."], "whether_the_methods_agree_on_further_copies": {"margin_eV": 0.05, "on_each_member's_sign": {"agree": 4, "disagree": 0}, "on_each_pair's_order": {"agree": 5, "disagree": 1}}, "doubts": ["Some of these results are doubtful; see the notes after them."], "notes_on_the_results": {"doubts": ["The layer of 12 has a moment, but r²SCAN+rVV10 would make the whole slab a magnet. So that method ran without spin, and its energy includes rev-vdW-DF2's change with spin, of -0.02 eV.", "The layer of 12 has a moment in RPBE that differs from rev-vdW-DF2's by over 2 μB, so that energy may include the slab's own magnetism.", "The layer of 12 had the program's warning on its electronic state: unconfirmed state.", "The layer of 14 has a moment, but r²SCAN+rVV10 would make the whole slab a magnet. So that method ran without spin, and its energy includes rev-vdW-DF2's change with spin, of -0.02 eV.", "The layer of 16 has a moment, but r²SCAN+rVV10 would make the whole slab a magnet. So that method ran without spin, and its energy includes rev-vdW-DF2's change with spin, of -0.49 eV.", "With 10, 12, 14, 16 in the cell, atoms of the slab move by up to 1.2 Å, which the listed structures don't show. So those energies include a lifting of atoms or a rebuilding of the face, which wasn't searched for itself. They can lie several eV a cell above the lowest, so no further copy's energy is listed between such a row and the next."]}, "run_times": ["a search for a fragment's layers with the learned potential PET-MAD (104 atoms): 2,711 s on 16 vCPUs (AMD EPYC).", "anneals by molecular dynamics, and relaxations with a learned potential, and not DFT, 8 runs (66 to 96 atoms): 91 to 133 s each on one shared H100.", "relaxations with a learned potential, and not DFT, 8 runs (66 to 96 atoms): 1 to 6 s each on one shared H100.", "rev-vdW-DF2 relaxation of a slab in our DFT code, 32 runs (64 to 96 atoms): 17 to 308 s each on 16 vCPUs (AMD EPYC).", "rev-vdW-DF2 single point on a slab in our DFT code, with a search for lower electronic states, 14 runs (64 to 96 atoms): 11 to 1,086 s each on 16 vCPUs (AMD EPYC).", "r²SCAN+rVV10 single point on a slab in our DFT code, with a search for lower electronic states, 9 runs (64 to 96 atoms): 62 to 140 s each on 16 vCPUs (AMD EPYC).", "optB88-vdW single point on a slab in our DFT code, with a search for lower electronic states, 9 runs (64 to 96 atoms): 23 to 780 s each on 16 vCPUs (AMD EPYC).", "RPBE single point on a slab in our DFT code, with a search for lower electronic states, 9 runs (64 to 96 atoms): 15 to 813 s each on 16 vCPUs (AMD EPYC).", "rev-vdW-DF2 force constants of an adsorbate by finite differences in our DFT code, 8 runs (66 to 96 atoms): 122 to 281 s each on 16 vCPUs (AMD EPYC)."]}